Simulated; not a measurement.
{"formula": "Eu3S4", "space_group": "I-43d", "property": "relaxed structure and ground state", "method": {"name": "rVV10", "program": "VASP 6.6.1", "in_general": "The crystal is relaxed with density functional theory in VASP, a plane-wave PAW code, using rVV10, a nonlocal van der Waals functional, with spin. DFT starts from a learned potential's guess (PET-MAD or PET-OMat) where that lies near the starting structure, and from the starting structure too where the guess goes far. A few collinear magnetic orders are tried wherever a moment survives, and the relaxation keeps the starting symmetry unless such an order lowers it. All this is at 0 K, for perfectly ordered crystals, without zero-point energy, spin–orbit coupling or a Hubbard U. VASP gives the energies, forces and stresses, and our own optimiser moves the atoms and the cell, with the stress corrected for the finite cutoff.", "caveats": ["The ground state's runs didn't search the filling of the open d or f shell, so a state of lower energy, perhaps with a gap, may have been missed."]}, "caution": "Some of these results are doubtful; see the notes after them.", "structure": {"cell": {"a": 8.607}, "sites": [["Eu", "12a", 0.375, 0, 0.25], ["S", "16c", 0.072, 0.072, 0.072]], "relaxed_in": "rVV10", "starting_structure": "a measured one from the Crystallography Open Database", "before_relaxation": {"space_group": "I-43d", "cell": {"a": 8.527}, "sites": [["Eu", "12a", 0.375, 0, 0.25], ["S", "16c", 0.0721, 0.0721, 0.0721]]}}, "values": {"volume_Å3_per_atom": 22.77, "density_g_per_cm3": 6.09, "formation_energy_eV_per_atom": -2.091, "band_gap_eV": 0.0, "magnetic_order": "ferromagnetic", "net_spin_moment_μB_per_formula_unit": 19.0, "largest_atomic_spin_moment_μB": 6.42}, "measured": ["Measured at an unlisted temperature: a = 8.527 Å (Palazzi and Jaulmes, Materials Research Bulletin 13, 1153, 1978; COD 1525042). The relaxed volume is 2.8% larger. In the measured cell, the relaxed fractional coordinates put every atom within 0.01 Å of its measured place."], "notes_on_the_results": {"notes": ["Relaxed Eu₃S₄: space group I-43d, 14 atoms in the primitive cell, 22.77 Å³ per atom, 6.09 g/cm³", "Neighbours: Eu has 8 S (4 at 2.88 and 4 at 3.09 Å). S has 6 Eu (3 at 2.88 and 3 at 3.09 Å).", "Formation energy: −2.091 eV per atom, from bcc Eu (space group Im-3m, antiferromagnetic in rVV10) and orthorhombic S₈ (space group Fddd).", "Magnetism: ferromagnetic, with a net moment of 19.00 μB per formula unit (μ₀M = 1.389 T). The pairs that S bridges at over 140° are Eu–S–Eu at 5.89 Å (162°). The moments within atomic spheres, whose radii are about 0.4 of each atom's shortest bond and so grow with it, are Eu 6.42, S −0.16 μB.", "This is the lowest state found from 13 collinear starts. On the structure relaxed from parallel spins, rougher runs with fewer k-points give the states these energies in meV per Eu, by the share of Eu–Eu pairs that are opposed: parallel, 0; half at 4.03 Å, all at 4.81 Å and half at 5.89 Å, +51; half at 4.03 Å, half at 4.81 Å and half at 5.89 Å, +51; 2/3 at 4.03 Å, none at 4.81 Å and 2/3 at 5.89 Å, +52. With each relaxed and with the full k-points, the best other state lies 51 meV per Eu higher. The list leaves out further states, from +55 up.", "Band gap (rVV10): none, as the valence and conduction bands overlap, by at least 0.12 eV. The density of states at the Fermi level, averaged over about 0.1 eV, is 1.61 per eV per atom. Its spin polarisation is 100%, in favour of the majority spin. It is a half-metal: the minority spin has a gap of 2.83 eV, with the Fermi level 0.53 eV above the gap's lower edge. But rVV10 puts europium's filled 4f states too high, which often closes a gap, and makes what is said of the two spins unreliable. The electrons here nearly fill whole bands, so the real crystal may well be a semiconductor."], "on_the_method": {"caveats": ["The density of states at the Fermi level, averaged over about 0.1 eV, is 1.61 per eV per atom. Its spin polarisation is 100%, in favour of the majority spin. It is a half-metal: the minority spin has a gap of 2.83 eV, with the Fermi level 0.53 eV above the gap's lower edge. But rVV10 puts europium's filled 4f states too high, which often closes a gap, and makes what is said of the two spins unreliable."]}}, "run_times": {"this_calculation": ["VASP, rVV10 single point, 17 runs (14 atoms, spin-polarised): from 76 s to 47 min (both of those: 3×3×3 k-mesh, light settings) on 16 vCPUs, summing to 3.1 h.", "VASP, rVV10 single point, 2 runs (28 atoms, spin-polarised, light settings): 2.6 h (54 k-points) and 4.7 h (64 k-points) on 32 vCPUs (AMD EPYC).", "The learned potential PET-OMat, finite-difference Hessian to precondition DFT's relaxation, 2 runs (14 atoms): 10 s each on 4 vCPUs (AMD EPYC).", "VASP, rVV10 relaxation, 2 runs (14 atoms, 4×4×4 k-mesh, spin-polarised, 3 steps): 5.5 to 16 min each on 16 vCPUs.", "VASP, rVV10 single point with band energies (14 atoms, 6×6×6 k-mesh, bands at 41 k-points, spin-polarised): 9.7 min on 16 vCPUs (AMD EPYC).", "Together these used 291 vCPU-hours."]}}